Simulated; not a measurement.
{"formula": "Y2NiIr4Ge3", "space_group": "P-4m2", "property": "orbital make-up of the electronic states", "method": {"name": "r²SCAN, with Löwdin's projections of the states", "program": "our DFT code", "known_error": "In our tests on 61 crystals, our DFT code and VASP agreed within 0.05 eV on a centre and 1 point on a share nine times in ten, but another choice of orbitals often changes a share by 10 to 60% of itself, and typically moves a centre by 0.1 eV, or by 0.3 for an early metal's d and 0.7 for a metal's p."}, "notes": ["Our DFT code projects the states on free atoms' orbitals, made orthogonal by Löwdin's method, and our own script averages over energy, so counts and shares are approximate.", "A shell's centre is the mean energy of the middle 80% of its filled states, over all its element's atoms, and its marks are the means around their 10% and 90% points. Its count includes its share of the bonds, so a formally empty shell has one too.", "Energies are from the Fermi level, and states are counted down to −12 eV, or −17 for Y 4d, Ge 4s and Ge 4p. A shell may have gaps between its marks, so its centre is a mean and needn't be a level. Weight in a distant band can pull a mark far out, and the centre too.", "Densities of states are of both spins, and are converged to about 5%, except beside narrow peaks and in dips. Those at the Fermi level are averaged over about 0.1 eV, so beside a steep edge they take in its tail.", "The rest of the states lies in shells that aren't named, such as most elements' outer s, or in no orbital, as between the atoms. Most metals' empty p shells aren't projected on, so their neighbours' counts and shares take in part of that weight.", "The d shell of Y is wide enough to take in part of the neighbours' states, so its weight in the filled states and at the Fermi level can be too high.", "These states are calculated without spin–orbit coupling, which would split Ir 5d."], "caution": "The crystal's structure or ground state is in some doubt; see the notes after the results.", "structure": {"cell": {"a": 4.117, "c": 10.207}, "sites": [["Y", "2g", 0, 0.5, 0.2472], ["Ni", "1a", 0, 0, 0], ["Ir", "1c", 0.5, 0.5, 0.5], ["Ir", "1d", 0, 0, 0.5], ["Ir", "2g", 0, 0.5, 0.8681], ["Ge", "1b", 0.5, 0.5, 0], ["Ge", "2g", 0, 0.5, 0.633]], "relaxed_in": "r²SCAN", "starting_structure": "a calculated one from the Alexandria database"}, "values": {"filled_shells": {"Y 4d": {"electrons_per_atom": 2.0, "centre_eV": -2.91, "lower_mark_eV": -7.7, "upper_mark_eV": -0.5}, "Ni 3d": {"electrons_per_atom": 8.8, "centre_eV": -1.9, "lower_mark_eV": -3.8, "upper_mark_eV": -0.6}, "Ir 5d": {"electrons_per_atom": 8.1, "centre_eV": -3.16, "lower_mark_eV": -5.4, "upper_mark_eV": -1.2}, "Ge 4s": {"electrons_per_atom": 1.4, "centre_eV": -9.88, "lower_mark_eV": -11.0, "upper_mark_eV": -4.4}, "Ge 4p": {"electrons_per_atom": 2.9, "centre_eV": -4.37, "lower_mark_eV": -6.4, "upper_mark_eV": -1.2}}, "states_at_the_fermi_level_per_eV_per_atom": 0.49, "mean_states_per_eV_per_atom_in_ranges_from_the_fermi_level": {"−1.5 to 0 eV": 0.79, "−0.3 to 0 eV": 0.46, "0 to 0.3 eV": 0.58, "0 to 1.5 eV": 0.48}, "shares_at_the_fermi_level_percent": {"Ir 5d": 33, "Y 4d": 20, "Ni 3d": 19, "Ge 4p": 16, "Ge 4s": 3, "the rest": 9}, "states_at_the_fermi_level_per_eV_per_atom_of_its_element": {"Y 4d": 0.48, "Ni 3d": 0.93, "Ir 5d": 0.4, "Ge 4s": 0.053, "Ge 4p": 0.27}}, "ground_state": {"method": "r²SCAN", "program": "our DFT code", "energy_above_hull_meV_per_atom": 44, "magnetic_order": "ferromagnetic", "kind_of_order_is_decided_in_this_method": false}, "notes_on_the_results": {"notes": ["Within 1.5 eV of the Fermi level the density of states, per eV and atom and averaged over about 0.1 eV, is highest (1.25) at −1.05 eV. Within 1.5 eV of the Fermi level it is lowest (0.31) at +0.70 eV.", "The remaining notes are on the crystal's structure and ground state.", "The magnetic order is undecided, since the lowest states are too close to rank with confidence. DFT often gives a metal weak moments that the real one lacks, so this one's may not be real."]}, "run_times": {"this_property": ["Our DFT code, r²SCAN single point with density of states, 3 runs (10 atoms, 1,792-point k-mesh for the density of states, spin-polarised): from 82 s (324 k-points) to 2.4 min (1,014 k-points) on 16 vCPUs (AMD EPYC), summing to 5.2 min."]}}